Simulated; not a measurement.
{"film": "amorphous In–Ga oxide (In:Ga = 2:1)", "defect": "one or two trapped holes", "series": "Trapped holes in amorphous In–Ga oxide (In:Ga = 2:1), from site to site", "method": "Plane-wave PAW DFT in our DFT code, at the one k-point (¼, ¼, ¼) and at the film's own fixed lattice. r²SCAN found the structures, with the middle of a smooth cutoff at 330 eV in the searches and then at 540 eV. HSE06, DD-PBE0 and HISS are single points at those structures, at 510 eV. DD-PBE0 has 1/ε∞ = 0.259 of exact exchange, by the film's calculated ε∞, and HISS is a double range-separated hybrid. An even number of electrons was relaxed without spin, and then tested for a lower magnetic state in r²SCAN, but not in the hybrids. \"HSE06, relaxed\" is no single point, but has each structure converged again in HSE06. At each charge DFT relaxed starting structures about the site. Where a first round of those gave a form of the wanted sort, with an even number of electrons, a learned potential proposed more. The lowest form of that sort was taken, which needn't be the lowest in the cell. Where hops were searched, it then settled, step by step, into any lower minimum that it reaches with its charge kept, either over less than 0.2 eV or, if that minimum is no hop away, by a way no higher than its lowest hop. The film wasn't annealed about it. No atom comes or goes, and charge 0 is the perfect film. At +2 two O are bonded, as a peroxide. The first starts lay within about 3.5 Å of the chosen O, and were followed wherever they relaxed to. At +1 one hole is trapped, within 4.2 Å of the chosen O, and may lie on other atoms. A single hole counts as trapped if two atoms have at least 0.45 of its spin in r²SCAN, by Hirshfeld's moments. r²SCAN tends to spread a hole, and to distort the film too little about it. It may find none where a hybrid would, and the hybrids' single points may bind one too weakly. That, or a missed form, would make the correlation energy U too low. So a hole was also relaxed in HSE06 directly, with the metals pushed back from one O near the defect, and the spin set there. It began from r²SCAN's lowest minimum, or from the form with no hole, and r²SCAN's starts may include its result. In \"HSE06, relaxed\", levels and comparisons between sites take the lower of the two forms, unless that hole went over 4.2 Å away. Where it's over 0.1 eV the lower, those comparisons leave out the other methods' values that involve this charge, as a film's means always do. They leave out those values in every method where HSE06's hole didn't stay at the defect, and r²SCAN's lies over 0.2 eV above one that spread or went elsewhere. A formation energy has the Fermi level at the same method's conduction edge and has Kumagai and Oba's correction for a charge's images. A level (q/q′) is the Fermi level at which those charges' lowest forms tie. Unless they say otherwise, levels are counted from the same method's conduction edge in the perfect cell, with its atoms at rest, so a positive one is in the band. The valence edge is that cell's highest filled level, and a level under it means that the holes would rather be in the band. Two charges' forms may lie at different places, and what is calculated from both then includes the energy of that move. The edges are from a 2×2×2 mesh through Γ. Electrons that spread over more than a quarter of the atoms are the band's, and give no value. Atoms' charges and spins, lengths and harmonic wavenumbers are r²SCAN's, the last with all but the defect's own atoms held. A free energy adds the ideal gases, those atoms' modes and an O₂'s spin states, less the chosen O's three modes for each O of the film that those atoms include or replace, and no other change in the film's vibrations or edges. To see whether the glass itself had relaxed, each of r²SCAN's forms was undone and relaxed, which can miss a gain. A form one hop away wasn't, and may include one. It's the end of a hop that was recorded, and others may end lower. In, Ga and Zn count as bonded to O, F or N within 2.65, 2.35 and 2.5 Å, and to Cl within 0.35 more. Two anions are bonded within 2.1 Å, or 2.3 with Cl. A metal's count of O leaves out an added O₂. Its bond to O is broken or made if it passes that length by 0.15 Å on both sides. Coordinates are in Å from the middle of the defect's anions, or from the O that has most of a lone hole, as are a form's distances to the chosen site and to other forms. The film's change leaves out any atom that is added or taken out, with its bonds.", "film's_making": "The film is modelled by 8 cubic, periodic and stoichiometric cells of 180 atoms, with no surface and no hydrogen of their own. A learned potential cooled each from a melt, at 10 K/ps from 1,900 to 700 K, at no pressure. r²SCAN relaxed the cells to zero pressure, though a cube keeps a shear stress of about 1 GPa, and aged them: it put a vacancy (neutral, and +2) or a proton at each O, or a hydride beside each metal atom, relaxed, undid that and relaxed again, and kept any form that was over 0.04 eV lower with no O–O or metal–metal bond. A wider search can still find lower ones. A sputtered or ALD film isn't made so, and its structure may differ.", "known_errors": "At 30 sites of ten such defects in three compositions, r²SCAN's search was repeated with up to twice the starts and other random shakes. Of their 55 forms, 51 kept their energy within 0.05 eV. The other four differed by 0.3 to 0.5 eV (20 to 35% of r²SCAN's mean gap), two each way, so a search can miss a lower form. In cells four times as large, relaxed again in r²SCAN at the lower cutoff and with no new search, 55 formation energies moved by 0.13 eV, and 39 levels by 0.12 (root mean squares; both about 9% of that gap). Those of charged added O, of two holes and of two trapped electrons moved by up to 0.5. One lone hole spread further there. At the same structures, 16 r²SCAN levels differed in VASP by 0.04 eV, and 47 formation energies by 0.08 (root mean squares; 3 and 6% of that gap). From each method's conduction edge, 27 two-electron levels of added O, and of N, F or Cl in an O's place, lay on average 0.60 eV higher in r²SCAN than in the RPA with G₀W₀'s edge, and 0.42 higher in HSE06 (20 and 14% of G₀W₀'s gap). DD-PBE0's and HISS's differed from the RPA's by 2 and 4% of it (root mean squares).", "lab_check": "No energy or level of this defect in an amorphous film was compared with a measurement, so those and their trends with composition are unchecked. We found no sound measured energy of a peroxide of In, Ga or Zn. In crystals, the enthalpies of making Li₂O₂, SrO₂ and BaO₂ from their metals' oxides and O₂ were compared with measured ones, at 298 K and with r²SCAN's harmonic modes. HSE06's were too high by 0.29 eV for each added O (a root mean square; 49% of their size), which misses our bar of 0.2 eV, DD-PBE0's by 49%, HISS's by 41% and r²SCAN's by 27%. HSE06's changes between metals were off by 17% of the measured changes, within our bar of 50%. In crystalline β-Ga₂O₃ a spin resonance is put down to a hole that traps itself on one O, though that is disputed. r²SCAN's search found none there, which is a miss. HSE06's direct relaxation was added after that, and so doesn't count, but traps one, with its level 0.14 eV (3% of the gap) over the valence edge. HSE06's gap of amorphous InGaZnO₄ is 21% under measured ones, and DD-PBE0's and HISS's are 8 to 9% over.", "cell": {"atoms": "In48 Ga24 O108", "side_Å": 13.2, "film's_density_g/cm³": 6.44}, "site": "cell 5, site 155, an O that was chosen for having the largest share of its cell's highest filled level in r²SCAN, though its defect then led to a lower form of the cell", "that_O_in_the_perfect_film": {"its_metals_(and_how_many_O_each_has)": "In at 2.14 Å (5 O), In at 2.19 Å (5 O), In at 2.20 Å (6 O), In at 2.27 Å (6 O)", "Bader_charge_e": -1.28, "electron's_potential_energy_over_the_mean_at_O_eV": 0.24, "atoms_within_3.5_Å_of_it_xyz": "O 0.00 0.00 0.00; In -0.84 -1.51 1.26; In 1.47 1.53 0.58; In 0.92 -1.23 -1.57; In -1.49 1.34 -1.06; O -0.45 0.34 -2.62; O 0.13 2.68 -0.66; O 0.69 -0.89 2.56; O -0.06 -2.81 -0.26; O -2.74 -0.41 -1.31; O 3.10 0.42 0.00; O -2.04 -0.28 2.52; O 0.90 2.02 2.47"}, "cell's_gap_eV": {"r²SCAN": 1.4, "HSE06": 2.38, "DD-PBE0": 3.16, "HISS": 3.33, "HSE06, relaxed": 2.43}, "calculated_static_permittivity_in_the_correction": 14.8, "charges": [{"charge": "+2", "starting_structures": "46", "it_is": "a peroxide ion", "bonds": ["O–O at 1.485 Å"], "its_anions": [{"atom": "O", "its_metals_(and_how_many_O_each_has)": "In at 2.13 Å (5 O), In at 2.21 Å (6 O)", "Bader_charge_e": -0.73}, {"atom": "O", "its_metals_(and_how_many_O_each_has)": "In at 2.14 Å (6 O), In at 2.24 Å (7 O)", "Bader_charge_e": -0.69}], "from_the_chosen_site_Å": 2.72, "film's_change": {"furthest_move": "O by 1.39 Å", "move_over_0.5_Å": "1 O and 1 In", "bonds_broken": "2 In–O and 2 Ga–O", "bonds_made": "2 In–O"}, "atoms_within_3.5_Å_xyz": "O -0.10 0.74 0.00; O 0.10 -0.74 0.00; In -1.94 -1.11 -0.53; In 1.61 1.59 -0.96; In 1.65 -0.97 1.60; In -1.21 1.59 1.71; O 0.29 0.29 2.73; O -2.46 -0.14 1.33; O 2.80 0.22 0.12; O -1.78 0.30 -2.16; O 1.33 0.74 -2.78; In -1.53 2.37 -1.90; O 0.26 3.14 -1.35; O -0.78 -2.24 -2.48", "its_own_atoms'_wavenumbers_cm⁻¹": [877, 521, 492, 310, 259, 230], "formation_energy_eV": {"r²SCAN": 1.94, "HSE06": 2.27, "DD-PBE0": 2.96, "HISS": 3.21, "HSE06, relaxed": 2.3}, "of_which_the_images'_correction_in_r²SCAN_eV": 0.35}, {"charge": "+1", "starting_structures": "11", "atoms_with_at_least_0.1_of_the_hole's_spin": [{"atom": "O", "its_metals_(and_how_many_O_each_has)": "In at 2.13 Å (5 O), In at 2.17 Å (6 O), In at 2.49 Å (6 O), In at 2.52 Å (6 O)", "Bader_charge_e": -0.97, "spin": 0.56}, {"atom": "O", "its_metals_(and_how_many_O_each_has)": "In at 2.07 Å (5 O), In at 2.12 Å (5 O), In at 2.14 Å (6 O)", "Bader_charge_e": -1.13, "spin": 0.3, "from_the_first_Å": 2.31}], "from_the_chosen_site_Å": 2.66, "film's_change": {"furthest_move": "O by 0.57 Å", "move_over_0.5_Å": "1 O", "bonds_broken": "1 In–O"}, "atoms_within_3.5_Å_xyz": "O 0.00 0.00 0.00; In 1.63 0.91 -1.02; In -1.12 0.97 1.58; O -1.18 -0.18 -1.98; In -1.71 -1.71 -0.57; In 1.44 -1.76 1.10; O 0.42 -0.43 2.50; O 0.15 -2.70 -0.35; O -2.32 -0.81 1.29; O 2.82 -0.51 0.04; O 0.40 2.51 -1.53; O 0.53 2.26 1.96; O -2.16 2.17 0.07; In -1.45 1.87 -1.99; O 1.58 0.03 -2.85", "formation_energy_eV": {"r²SCAN": 1.19, "HSE06": 1.52, "DD-PBE0": 1.87, "HISS": 2.03, "HSE06, relaxed": 1.54}, "of_which_the_images'_correction_in_r²SCAN_eV": 0.09, "the_hole_as_it_relaxed_in_HSE06_directly,_with_that_method's_lengths_and_spins": {"atoms_with_at_least_0.1_of_the_hole's_spin": [{"atom": "O", "its_metals_(and_how_many_O_each_has)": "In at 2.13 Å (5 O), In at 2.18 Å (6 O), In at 2.50 Å (6 O), In at 2.54 Å (6 O)", "spin": 0.62}, {"atom": "O", "its_metals_(and_how_many_O_each_has)": "In at 2.06 Å (5 O), In at 2.11 Å (5 O), In at 2.14 Å (6 O)", "spin": 0.28, "from_the_first_Å": 2.26}], "from_the_chosen_site_Å": 2.67, "from_the_other_charges'_forms_Å": {"+2": 0.7}, "film's_change": {"furthest_move": "O by 0.63 Å", "move_over_0.5_Å": "1 O", "bonds_broken": "1 In–O"}, "formation_energy_eV": {"HSE06, relaxed": 1.53}}}], "between_the_charges'_forms_in_r²SCAN_Å": {"+2 and +1": 0.6}, "levels_from_the_conduction_edge_eV": {"(+2/0)": {"r²SCAN": -0.97, "HSE06": -1.14, "DD-PBE0": -1.48, "HISS": -1.6, "HSE06, relaxed": -1.15}, "(+2/+1)": {"r²SCAN": -0.75, "HSE06": -0.75, "DD-PBE0": -1.09, "HISS": -1.18, "HSE06, relaxed": -0.77}, "(+1/0)": {"r²SCAN": -1.19, "HSE06": -1.52, "DD-PBE0": -1.87, "HISS": -2.03, "HSE06, relaxed": -1.53}}, "those_levels_over_the_valence_edge_eV": {"(+2/0)": {"r²SCAN": 0.43, "HSE06": 1.25, "DD-PBE0": 1.68, "HISS": 1.73, "HSE06, relaxed": 1.28}, "(+2/+1)": {"r²SCAN": 0.65, "HSE06": 1.63, "DD-PBE0": 2.07, "HISS": 2.15, "HSE06, relaxed": 1.66}, "(+1/0)": {"r²SCAN": 0.21, "HSE06": 0.86, "DD-PBE0": 1.29, "HISS": 1.3, "HSE06, relaxed": 0.9}}, "correlation_energy_U,_the_second_electron's_level_less_the_first's_eV": {"r²SCAN": -0.44, "HSE06": -0.77, "DD-PBE0": -0.78, "HISS": -0.85, "HSE06, relaxed": -0.77}, "notes": ["Adding this defect and undoing it lowered the cell by 0.23 eV in r²SCAN, so the search began again from the lower cell, in which the chosen O may have moved, and all values are counted from that."], "note_on_the_runs": "A run of rough relaxations has up to four, with the time of all and the steps of the longest.", "run_times": ["rough r²SCAN relaxations of a search, in our DFT code, 47 runs (180 atoms): 144 to 2,620 s each on 4 vCPUs (AMD EPYC, Intel Xeon).", "relaxations with a learned potential, and not DFT, 2 runs (180 atoms): 8 to 9 s each on one shared H100.", "r²SCAN relaxation and single point, in our DFT code, 5 runs (180 atoms): 261 to 1,457 s each on 8 vCPUs (AMD EPYC, Intel Xeon).", "single points in HSE06, DD-PBE0, HISS, with the search for lower states, in our DFT code, 3 runs (180 atoms): 39 to 196 s each on one H100.", "HSE06 relaxation and single point, in our DFT code, 4 runs (180 atoms): 24 to 53 s each on one H100.", "r²SCAN force constants by finite differences, in our DFT code, 2 runs (180 atoms): 525 to 527 s each on 8 vCPUs (AMD EPYC, Intel Xeon).", "rough r²SCAN relaxations of a search, in our DFT code (180 atoms): 73 s on 8 vCPUs (AMD EPYC).", "single points in r²SCAN, HSE06, DD-PBE0, HISS, with the search for lower states, in our DFT code (180 atoms): 143 s on one H100.", "single points in HSE06, with the search for lower states, in our DFT code (180 atoms): 42 s on one H100."]}